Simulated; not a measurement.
{"formula": "CaSn3Te4", "space_group": "I4/mmm", "property": "band gap under pressure", "method": {"name": "r²SCAN+rVV10, from cells of slightly less and more volume with the shape and atoms relaxed, at 0 K", "program": "dft", "known_error": "In our tests of r²SCAN on nine mostly stiff crystals without moments, the gap's dE/d ln V was on average 1.0 eV from the measured one and its dE/dP 7 meV per GPa, though a soft crystal's error per GPa can be many times that."}, "notes": ["The remaining notes are on the crystal's structure and ground state.", "With spin–orbit coupling a gap in r²SCAN+rVV10 is usually too narrow, so it needn't be nearer the real one than the gap without."], "caution": "Some of these results are doubtful; see the notes after them.", "structure": {"cell": {"a": 6.34, "c": 12.72}, "sites": [["Ca", "2a", 0, 0, 0], ["Sn", "2b", 0, 0, 0.5], ["Sn", "4d", 0, 0.5, 0.25], ["Te", "4c", 0, 0.5, 0], ["Te", "4e", 0, 0, 0.2502]], "relaxed_in": "r²SCAN+rVV10", "starting_structure": "a calculated one from the Open Quantum Materials Database"}, "values": {"gap_slope_with_pressure_meV_per_GPa": -61.0, "gap_slope_with_log_volume_eV": 2.78, "least_direct_gap_slope_with_log_volume_eV": 2.78, "hydrostatic_bulk_modulus_GPa": 45.6}, "ground_state": {"method": "r²SCAN+rVV10", "program": "dft", "energy_above_hull_meV_per_atom": 14, "band_gap_eV": 0.26, "band_gap_with_spin_orbit_eV": 0.0, "magnetic_order": "none"}, "notes_on_the_results": {"notes": ["With 1% less and more volume (steps of 0.01 in ln V), and the shape and atoms relaxed, the pressure changes by +0.47 and −0.45 GPa, which is a bulk modulus of 45.6 GPa. Each 1% of volume changes a by 0.33% and c by 0.34%.", "The r²SCAN+rVV10 gap changes by −28 meV when squeezed and by +28 meV when stretched, so dE/d ln V is 2.78 eV and dE/dP is −61.0 meV per GPa.", "The gap stays direct, so the least direct gap has nearly the same slope.", "Spin–orbit coupling closes the gap in r²SCAN+rVV10, so these values, which leave it out, may be far off.", "The remaining notes are on the crystal's structure and ground state.", "The crystal's relaxation began in space group Cmcm with 16 atoms in the primitive cell, and ended within 0.03 Å of the higher symmetry of space group I4/mmm.", "In r²SCAN+rVV10, a gap as narrow as this crystal's is often half the real one, or less."]}, "run_times": {"this_property": ["r²SCAN+rVV10 relaxation in a fixed cell, 6 runs (16 atoms, 72 k-points): from 8 s to 18 s (both of those: 1 step) on 16 vCPUs, summing to 73 s.", "r²SCAN+rVV10 single point, 3 runs (8 atoms, 147 k-points): 16 to 17 s each on 4 vCPUs (Intel Xeon), summing to 50 s.", "r²SCAN+rVV10 single point with band energies, 3 runs (8 atoms, 96 k-points, bands at 96 k-points): 12 to 18 s each on 16 vCPUs (Intel Xeon), summing to 44 s.", "Together these used 35 vCPU-minutes."]}}